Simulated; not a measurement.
{"formula": "Ba2Co4Si5", "space_group": "Cmcm", "property": "magnetic ground state among collinear orders", "method": {"name": "r²SCAN", "program": "dft", "known_error": "On insulators without a U in our tests, it told rightly whether a magnet has a net moment or is an antiferromagnet in 124 of 135, missed measured ordered moments by 0.4 μB on average, and gave an order to 9 of 22 that really have none. Its competing phases and elements may have used any of our builds. Put on one zero, their energies agreed within 0.13 meV per atom in nine of ten, but about one magnetic run in fifty ended in another state."}, "notes": ["r²SCAN puts the magnetic metals Cr, Fe and Co too low in energy beside many of their compounds, so one that has been made can seem unstable, most of all where that element is among its competing phases.", "In an intermetallic compound, boride, carbide or silicide of a transition metal, the gap in r²SCAN can be too wide as well as too narrow."], "structure": {"cell": {"a": 10.621, "b": 6.307, "c": 10.925}, "sites": [["Ba", "8e", 0.2033, 0, 0], ["Co", "8f", 0, 0.3137, 0.1397], ["Co", "8g", 0.117, 0.6437, 0.25], ["Si", "4c", 0, 0.975, 0.25], ["Si", "8f", 0, 0.3492, 0.573], ["Si", "8g", 0.1878, 0.2944, 0.25]], "relaxed_in": "r²SCAN", "starting_structure": "a guess, made by putting other elements into a known structure and scaling its cell"}, "values": {"magnetic_order": "none", "kind_of_order_is_decided_in_this_method": true, "net_moment_μB_per_formula_unit": 0.0}, "ground_state": {"method": "r²SCAN", "program": "dft", "energy_above_hull_meV_per_atom": 79}, "notes_on_the_results": {"notes": ["No moments survive from a start with parallel spins."]}}